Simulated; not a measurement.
{"formula": "HfMo2O8", "space_group": "P-3m1", "property": "electronic permittivity and Born charges", "method": {"name": "HSE06 perturbation theory, with the ions held, on the structure from r²SCAN+rVV10", "program": "dft", "known_error": "In our tests of HSE06 on 19 crystals without moments, the electronic permittivity was typically 2% from the measured one, and at worst 35% too low."}, "notes": ["The indices and the reflectance, at normal incidence, hold well below the gap and above the vibrations, and the polarisability is by Clausius and Mossotti's relation. A single permittivity is a mean over directions, and the single index and the reflectance follow from the mean electronic permittivity. The principal indices are listed lowest first, and the birefringence is their spread.", "Tensors have x along a and y in the plane of a and b, and a Born tensor is that of the atom at its site's listed position, with a row for each direction of the field. An element's sites are numbered in the structure's order.", "The structure's stability wasn't tested in HSE06.", "The values leave out spin–orbit coupling.", "The remaining notes are on the crystal's structure and ground state.", "In a wide-gap oxide of Ti, V, Nb, Ta, Mo or W, the gap in r²SCAN+rVV10 is typically 0 to 15% below the measured edge of absorption, by our tests."], "values": {"electronic_permittivity": 3.54, "refractive_index": 1.88, "principal_refractive_indices": [1.802, 1.921, 1.921], "birefringence": 0.119, "reflectance_below_the_gap": 0.094, "electronic_polarisability_Å3_per_formula_unit": 18.5, "electronic_permittivity_tensor": [[3.69, 0, 0], [0, 3.69, 0], [0, 0, 3.25]], "born_charges_e": [{"site": "Hf", "mean": 7.2, "tensor": [[7.87, 0, 0], [0, 7.87, 0], [0, 0, 5.84]]}, {"site": "Mo", "mean": 4.66, "tensor": [[4.98, 0, 0], [0, 4.98, 0], [0, 0, 4.02]]}, {"site": "O1", "mean": -1.22, "tensor": [[-0.63, 0, 0], [0, -0.63, 0], [0, 0, -2.41]]}, {"site": "O2", "mean": -2.35, "tensor": [[-3.67, 1.58, -1.56], [1.58, -1.85, 0.9], [-1.23, 0.71, -1.51]]}]}, "structure": {"cell": {"a": 5.878, "c": 5.637}, "sites": [["Hf", "1a", 0, 0, 0], ["Mo", "2d", "1/3", "2/3", 0.3065], ["O", "2d", "1/3", "2/3", 0.6082], ["O", "6i", 0.1669, 0.8331, 0.2066]], "relaxed_in": "r²SCAN+rVV10", "starting_structure": "a calculated one from the Open Quantum Materials Database"}, "ground_state": {"method": "r²SCAN+rVV10", "program": "dft", "energy_above_hull_meV_per_atom": 27, "magnetic_order": "none"}, "notes_on_the_results": {"notes": ["The remaining notes are on the crystal's structure and ground state.", "The crystal lies 27 meV per atom above another structure of this formula, one from the Materials Project in space group C2/c."]}, "run_times": {"this_property": ["HSE06 single point (11 atoms, 18 k-points): 8 s on 16 vCPUs (AMD EPYC).", "HSE06 DFPT permittivity and Born charges with their ground state (11 atoms, 18 k-points, further k-points of its own for the field's response): 31 s on 16 vCPUs (AMD EPYC).", "Together these used 10 vCPU-minutes."]}}